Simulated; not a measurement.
{"material": "amorphous SiO₂/largely crystalline HfO₂ with an oxide layer of 75% Y and 25% Lu", "family": "dipole layers between amorphous silica and largely crystalline hafnia", "design": {"dopant": "Y", "codopant": "Lu", "share": 25}, "added_cations_1e14_per_cm2": {"Lu": 1.81, "Y": 5.44}, "method": "Learned potentials made this structure. NEP89 quenched the two films, and PET-MAD relaxed them, and then, with every mass set to 25 u, melted the middle of the stack at 5000 K, held it at 3200 K for 4.5 ps, cooled it to 1400 K in 9 ps and then to 100 K, and relaxed it. r²SCAN at 500 eV (PAW, Γ point, dipole correction) then relaxed it for up to 12 steps, towards 0.12 eV/Å. Atoms tagged 0 stayed where the potentials put them, and those tagged 2 moved as one body. The undoped stacks' and crystalline oxides' values were calculated beforehand in the DFT code, with the same PAW files. A threshold shift is the vacuum step of a blank, which is the same stack with a layer of HfO₂, less this stack's.", "check_against_measurements": "This method missed its check: for six elements, differences between mean shifts were 0.32 V off, where 0.25 was allowed and predicting no change gives 0.44. That supports a large change's direction, and not its size. The other quantities are unchecked. No measured shift was compared for Lu. Measured with Y alone, in other stacks: −0.14 V for 0.1 nm of its oxide, and −0.22 V for 0.7 nm (Zheng et al., IEEE Transactions on Electron Devices, 2022).", "limits": "There is no silicon channel, gate metal or fixed charge, and the layer was put at the interface by hand. The potentials have no explicit long-range electrostatics. PET-MAD's energies favour large dipoles more than r²SCAN's do, so it probably exaggerates differences between layers. The slab's free faces can set its gap. The melt's height is fixed by an assumed volume for each oxide, which the added thickness mostly repeats.", "note": "This is one small glass. Its step scatters from glass to glass by 0.6 to 1.2 V, depending on the layer, so only the mean of many is a prediction. A state's shares are as the DFT code divides it among the atoms, and another division would give other shares.", "zero_of_the_shifts": "The blank only adds HfO₂ to HfO₂, which should shift nothing, yet its vacuum step lies 0.26 ± 0.05 V from that of the stack with no layer, for an unknown cause. So the zero of these shifts is unsure by about that much, and those from the blank were mostly more negative than the measured ones.", "threshold_shift_of_all_cells_V": {"mean": -0.288, "standard_error": 0.077, "cells": 128, "mean_from_the_stack_with_no_layer": -0.024}, "r2SCAN": {"vacuum_step_hafnia_less_silica_eV": -1.641, "slab_gap_eV": 3.63, "highest_filled_state_shares": {"O": 0.92, "Si": 0.02, "Hf": 0.02, "Lu": 0.03, "Y": 0.01}, "lowest_empty_state_shares": {"O": 0.42, "Si": 0.01, "Hf": 0.56, "Lu": 0.0, "Y": 0.01}, "threshold_shift_V": 0.665, "largest_force_left_eV_per_angstrom": 0.557, "dopants": {"Lu": {"effective_coordination_number": 5.28, "oxygen_bond_angstrom": 2.196, "share_of_its_oxygens_on_Si": 0.75, "share_of_its_oxygens_on_Hf": 0.33}, "Y": {"effective_coordination_number": 5.27, "oxygen_bond_angstrom": 2.272, "share_of_its_oxygens_on_Si": 0.43, "share_of_its_oxygens_on_Hf": 0.67}}, "Si_O_Si_bridges": 40, "oxygens_on_one_Si": 16, "O_O_bonds": 0}, "structure_from_the_learned_potentials": {"cell_angstrom": [10.5, 10.5, 29.0], "elements": "O O O O O O Si O Si Si Si O O O O O Si Si Si O O O O O O Si Si Si O O O Si O O O O Si O O O O Si O O O O Si Si O O Si Si O O Si O O O O O Si Si Si Si O O O Si O O O Si O O Hf O O Hf O Hf O O O Hf O Hf O O O O Hf O Hf Hf Hf Hf O O O O O O Hf O O O Hf O Hf O O O O Hf O O Hf Hf O O O Hf O O Hf O Hf O O O Hf Hf O O O Hf Hf O O O O Hf O O O O O O O O Lu O Y Lu Y O Y Y O O Y Y O O", "tags": "10111001101101000101001001100010000101111001000010001111001111100101010121112212222122111221211121121122211112112222121221122112211122122111222111111111111111111111", "positions_angstrom": [[7.652, 2.384, 10.005], [5.072, 6.774, 6.499], [5.143, 6.529, 10.089], [5.718, 5.534, 13.064], [3.133, 7.167, 11.721], [7.881, 7.636, 6.162], [1.552, 8.604, 6.504], [6.28, 8.634, 10.805], [4.487, 5.13, 9.64], [4.148, 9.952, 6.337], [7.553, 9.653, 11.021], [3.258, 4.74, 10.663], [2.979, 3.093, 6.406], [3.418, 1.267, 13.026], [3.766, 5.393, 8.229], [9.77, 1.144, 8.594], [4.413, 2.364, 6.638], [6.206, 9.981, 13.432], [8.202, 1.289, 8.998], [5.734, 4.102, 9.599], [1.189, 4.68, 7.988], [5.832, 3.13, 6.33], [2.23, 9.686, 11.858], [2.469, 7.542, 7.369], [9.342, 5.638, 5.441], [2.206, 6.036, 11.172], [3.558, 0.084, 11.947], [9.357, 4.074, 5.888], [6.7, 7.83, 8.354], [0.802, 9.751, 7.368], [1.3, 6.452, 9.876], [0.252, 5.694, 8.849], [4.373, 0.968, 5.79], [9.897, 6.681, 7.849], [2.63, 5.498, 5.906], [7.788, 6.525, 10.31], [3.447, 0.871, 8.791], [7.11, 0.166, 12.24], [0.491, 9.992, 10.044], [5.619, 3.027, 11.908], [1.442, 5.22, 12.356], [7.42, 2.819, 6.61], [1.883, 1.278, 8.608], [3.984, 3.819, 13.805], [0.444, 3.66, 5.8], [4.423, 2.023, 8.226], [1.805, 4.212, 6.531], [0.62, 0.262, 8.607], [1.194, 2.513, 18.126], [3.784, 10.035, 7.93], [9.432, 7.019, 6.309], [6.34, 7.835, 6.776], [6.852, 8.509, 13.711], [9.784, 4.984, 9.954], [6.503, 7.351, 9.865], [2.141, 9.879, 14.681], [8.34, 2.939, 5.202], [7.462, 1.465, 7.543], [9.586, 1.682, 16.072], [3.824, 0.649, 10.391], [5.561, 3.945, 13.301], [8.741, 5.503, 11.11], [2.553, 2.078, 17.308], [3.541, 6.37, 6.954], [8.438, 3.956, 7.286], [7.717, 10.394, 9.608], [2.795, 9.296, 5.632], [6.679, 3.417, 10.751], [5.598, 9.187, 6.212], [8.807, 8.755, 11.364], [0.24, 7.899, 5.765], [0.796, 10.434, 11.604], [7.674, 3.242, 21.78], [3.013, 0.598, 17.727], [2.351, 6.709, 19.405], [2.522, 2.066, 15.721], [7.673, 10.243, 21.781], [3.835, 1.488, 22.277], [3.487, 3.318, 17.941], [1.169, 6.737, 23.372], [7.717, 1.49, 23.738], [10.201, 6.739, 21.979], [10.2, 3.239, 21.981], [7.886, 3.462, 19.62], [2.464, 4.988, 23.749], [1.17, 3.237, 23.373], [6.679, 7.878, 18.674], [0.466, 9.29, 16.573], [8.672, 1.586, 19.912], [7.717, 4.989, 23.736], [6.424, 3.236, 23.367], [8.812, 10.148, 17.967], [9.087, 4.988, 22.265], [2.289, 3.408, 19.756], [4.842, 8.453, 18.188], [9.823, 1.415, 18.012], [0.023, 1.487, 23.793], [1.151, 5.004, 19.208], [0.608, 0.166, 19.043], [5.277, 1.486, 23.798], [0.987, 1.533, 11.709], [0.699, 3.233, 13.845], [1.17, 10.236, 23.373], [0.023, 4.989, 23.795], [2.423, 6.741, 21.791], [6.566, 5.183, 19.635], [0.021, 5.268, 17.355], [9.033, 5.027, 20.22], [5.129, 4.604, 18.397], [10.2, 10.237, 21.982], [4.72, 9.613, 12.658], [3.175, 1.562, 20.196], [4.948, 10.237, 21.986], [6.424, 6.736, 23.366], [2.464, 1.491, 23.75], [5.276, 8.486, 23.798], [1.879, 8.158, 15.594], [9.087, 1.488, 22.265], [3.394, 6.941, 14.687], [2.422, 3.242, 21.79], [7.674, 6.741, 21.78], [7.979, 6.721, 19.638], [3.785, 8.847, 16.557], [2.465, 8.49, 23.747], [3.836, 8.487, 22.276], [1.328, 7.03, 17.581], [10.314, 8.69, 18.302], [5.277, 4.987, 23.798], [7.716, 8.489, 23.735], [9.208, 3.548, 18.046], [2.456, 10.248, 19.601], [0.176, 5.161, 14.092], [0.022, 8.486, 23.795], [4.948, 3.237, 21.986], [5.393, 10.221, 18.754], [6.424, 10.236, 23.367], [9.088, 8.487, 22.265], [3.7, 8.473, 19.934], [9.301, 6.784, 18.067], [8.899, 8.475, 20.148], [4.948, 6.736, 21.984], [3.835, 4.987, 22.277], [2.422, 10.243, 21.791], [3.637, 4.849, 20.131], [9.351, 6.041, 12.534], [7.776, 4.295, 11.535], [5.614, 4.88, 16.547], [6.519, 3.006, 18.234], [10.377, 10.085, 12.945], [1.381, 5.004, 15.88], [4.711, 7.33, 13.016], [5.835, 0.304, 14.734], [0.602, 1.121, 14.52], [3.856, 0.267, 15.431], [7.624, 3.517, 16.114], [6.622, 3.338, 14.338], [9.146, 8.207, 13.325], [7.356, 10.1, 19.523], [3.988, 6.427, 18.181], [9.289, 4.951, 15.668], [2.364, 3.09, 12.323], [3.591, 5.014, 15.533], [1.27, 8.403, 19.72], [0.41, 7.216, 14.483]]}, "structure_after_r2SCAN": {"cell_angstrom": [10.5, 10.5, 29.0], "elements": "O O O O O O Si O Si Si Si O O O O O Si Si Si O O O O O O Si Si Si O O O Si O O O O Si O O O O Si O O O O Si Si O O Si Si O O Si O O O O O Si Si Si Si O O O Si O O O Si O O Hf O O Hf O Hf O O O Hf O Hf O O O O Hf O Hf Hf Hf Hf O O O O O O Hf O O O Hf O Hf O O O O Hf O O Hf Hf O O O Hf O O Hf O Hf O O O Hf Hf O O O Hf Hf O O O O Hf O O O O O O O O Lu O Y Lu Y O Y Y O O Y Y O O", "tags": "10111001101101000101001001100010000101111001000010001111001111100101010121112212222122111221211121121122211112112222121221122112211122122111222111111111111111111111", "positions_angstrom": [[7.708, 2.392, 10.045], [5.072, 6.774, 6.499], [5.34, 6.385, 10.166], [5.445, 5.622, 13.242], [3.251, 7.343, 11.369], [7.881, 7.636, 6.162], [1.552, 8.604, 6.504], [6.297, 8.58, 10.837], [4.554, 5.08, 9.593], [4.148, 9.952, 6.337], [7.556, 9.676, 11.036], [3.318, 4.765, 10.628], [2.979, 3.093, 6.406], [3.619, 1.446, 12.872], [3.766, 5.393, 8.229], [9.77, 1.144, 8.594], [4.413, 2.364, 6.638], [6.231, 10.069, 13.451], [8.202, 1.289, 8.998], [5.767, 4.021, 9.438], [1.189, 4.68, 7.988], [5.832, 3.13, 6.33], [2.3, 9.773, 11.848], [2.469, 7.542, 7.369], [9.342, 5.638, 5.441], [2.328, 6.131, 11.043], [3.618, 0.188, 11.884], [9.357, 4.074, 5.888], [6.7, 7.83, 8.354], [0.802, 9.751, 7.368], [1.288, 6.474, 9.844], [0.252, 5.694, 8.849], [4.373, 0.968, 5.79], [9.897, 6.681, 7.849], [2.63, 5.498, 5.906], [7.982, 6.616, 10.151], [3.447, 0.871, 8.791], [7.139, 0.223, 12.237], [0.527, 10.021, 10.051], [5.565, 3.192, 11.816], [1.696, 5.431, 12.36], [7.42, 2.819, 6.61], [1.883, 1.278, 8.608], [4.036, 3.743, 13.942], [0.444, 3.66, 5.8], [4.423, 2.023, 8.226], [1.805, 4.212, 6.531], [0.62, 0.262, 8.607], [1.247, 3.275, 17.682], [3.784, 10.035, 7.93], [9.432, 7.019, 6.309], [6.34, 7.835, 6.776], [6.852, 8.583, 13.68], [9.829, 4.908, 9.939], [6.603, 7.329, 9.846], [2.092, 10.377, 14.427], [8.34, 2.939, 5.202], [7.462, 1.465, 7.543], [9.439, 2.248, 15.827], [3.902, 0.653, 10.337], [5.532, 3.973, 13.283], [8.793, 5.545, 11.03], [2.5, 2.899, 16.68], [3.541, 6.37, 6.954], [8.438, 3.956, 7.286], [7.677, 10.401, 9.609], [2.795, 9.296, 5.632], [6.688, 3.462, 10.678], [5.598, 9.187, 6.212], [8.796, 8.775, 11.365], [0.24, 7.899, 5.765], [0.862, 10.498, 11.583], [7.797, 3.873, 21.286], [3.312, 1.585, 17.133], [2.463, 7.367, 18.927], [2.145, 2.528, 15.188], [7.796, 10.874, 21.287], [3.958, 2.12, 21.783], [3.499, 4.119, 17.245], [1.293, 7.369, 22.878], [7.84, 2.122, 23.244], [10.325, 7.371, 21.485], [10.324, 3.87, 21.487], [7.991, 4.102, 19.211], [2.588, 5.619, 23.255], [1.293, 3.869, 22.879], [6.867, 8.646, 18.184], [0.098, 9.627, 15.857], [8.835, 2.215, 19.529], [7.84, 5.621, 23.242], [6.548, 3.868, 22.873], [8.895, 10.794, 17.658], [9.21, 5.62, 21.771], [2.436, 4.036, 19.273], [4.944, 8.87, 17.732], [9.947, 2.028, 17.704], [0.147, 2.119, 23.299], [1.277, 5.654, 18.875], [0.982, 0.752, 18.121], [5.401, 2.118, 23.304], [1.098, 1.586, 11.744], [0.39, 3.464, 13.516], [1.294, 10.868, 22.879], [0.146, 5.62, 23.301], [2.547, 7.373, 21.297], [6.715, 5.848, 19.076], [0.167, 5.809, 17.004], [9.146, 5.678, 19.752], [5.266, 5.11, 17.943], [10.323, 10.869, 21.488], [4.78, 9.76, 12.616], [3.336, 2.193, 19.676], [5.071, 10.869, 21.492], [6.547, 7.368, 22.872], [2.588, 2.122, 23.256], [5.4, 9.118, 23.304], [1.875, 8.6, 15.203], [9.21, 2.12, 21.771], [3.56, 7.603, 14.399], [2.545, 3.874, 21.296], [7.798, 7.373, 21.286], [8.123, 7.373, 19.141], [3.43, 9.553, 16.589], [2.588, 9.122, 23.253], [3.96, 9.119, 21.782], [1.428, 7.555, 17.085], [10.396, 9.35, 17.802], [5.4, 5.619, 23.304], [7.84, 9.121, 23.241], [9.3, 4.155, 17.687], [2.958, 10.872, 18.817], [0.262, 5.394, 13.861], [0.146, 9.118, 23.301], [5.071, 3.869, 21.492], [5.131, 10.734, 18.456], [6.547, 10.868, 22.873], [9.211, 9.119, 21.771], [3.894, 8.897, 19.514], [9.441, 7.384, 17.63], [9.024, 9.125, 19.666], [5.072, 7.368, 21.49], [3.958, 5.619, 21.783], [2.545, 10.875, 21.297], [3.825, 5.419, 19.632], [9.39, 6.151, 12.41], [7.69, 4.456, 11.453], [5.856, 5.422, 16.147], [6.562, 3.485, 17.942], [10.333, 10.178, 12.818], [1.537, 5.354, 15.552], [4.872, 7.545, 12.62], [5.857, 0.361, 14.767], [0.31, 1.308, 14.3], [3.78, 0.858, 15.084], [7.794, 3.98, 15.806], [6.734, 3.384, 14.153], [9.188, 8.344, 13.361], [7.312, 10.733, 19.068], [4.117, 6.974, 17.647], [9.369, 5.496, 15.392], [2.356, 3.212, 12.427], [3.849, 5.628, 15.13], [1.484, 9.091, 19.122], [0.572, 7.496, 14.116]]}, "run_times": ["melt and quench of 2 cells with the learned potential PET-MAD, 64 runs (164 atoms): 2,551 to 5,134 s each on 4 vCPUs (AMD EPYC, Intel Xeon).", "r²SCAN relaxation, 128 runs (164 atoms): 140 to 786 s each on 16 vCPUs (AMD EPYC, Intel Xeon).", "HSE06 single point, 4 runs (164 atoms): 558 to 772 s each on 16 vCPUs (AMD EPYC)."]}